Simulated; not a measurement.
{"formula": "Ba2AuZn3", "space_group": "Fmmm", "property": "optical response and colour of a metal", "method": {"name": "r²SCAN", "program": "dft", "known_error": "In our tests on 21 metals, its reflectance near 633 nm missed the measured one by 4 percentage points in the median, but by 19 to 28 in copper, TiN and AuAl₂, and in an earlier test by 38 in VN."}, "notes": ["The spectrum is that of independent particles, without local fields or spin–orbit coupling. The free electrons' damping isn't calculated, but taken as 0.1 eV. The transitions between bands are smeared by 0.1 eV, and their lifetimes, which would smooth peaks and dips, are left out.", "A reflectance is a flat surface's at normal incidence, and the colour is that of its mirror reflection in daylight. They and ε are means over polarisations. The film is free-standing and has that mean ε, and the sunlight is AM1.5G. The sphere is far smaller than the wavelength, and a value for a range is a mean over photon energy.", "The lowest plasmon is taken as the first energy at which ε₁ rises through zero with an ε₂ under 2, or under 5 if that zero is sharp. The strongest peak of energy loss can lie far higher."], "structure": {"cell": {"a": 9.131, "b": 9.217, "c": 15.984}, "sites": [["Ba", "8f", 0.25, 0.25, 0.25], ["Ba", "8g", 0.2432, 0, 0], ["Au", "8i", 0, 0, 0.1674], ["Zn", "8i", 0, 0, 0.3349], ["Zn", "16m", 0, 0.2472, 0.4173]], "relaxed_in": "r²SCAN", "starting_structure": "a calculated one from the Alexandria database"}, "values": {"unscreened_plasma_energy_of_free_electrons_eV": 4.17, "least_unscreened_plasma_energy_over_polarisations_eV": 3.79, "polarisation_of_plasmon_and_onset": "along c", "lowest_plasmon_eV": 7.58, "interband_onset_eV": null, "reflectance_percent": {"450 nm": 58, "550 nm": 66, "633 nm": 67, "650 nm": 67}, "permittivity_at_633_nm": {"ε1": -11, "ε2": 9.6}, "interband_ε2": {"0.5 eV": 47, "0.75 eV": 44, "1 eV": 37, "1.25 eV": 30, "1.5 eV": 15, "2 eV": 9.0, "3 eV": 3.1, "5 eV": 4.3}, "plasmonic_quality_−ε1/ε2_at_633_nm": 1.1, "colour_CIELAB": {"L*": 85, "a*": -2, "b*": 7, "C*": 7}, "sunlight_absorbed_by_an_opaque_piece_percent": 31, "daylight_through_a_10_nm_film_percent": 44, "width_of_hyperbolic_range_eV": 0.0, "absorption_of_a_small_sphere_in_water_um2_per_um3": {"400 to 700 nm": 40, "700 to 1350 nm": 5.6}, "mean_interband_ε2_from_800_to_2500_nm": 35}, "ground_state": {"method": "r²SCAN", "program": "dft", "energy_above_hull_meV_per_atom": 33, "magnetic_order": "none"}, "notes_on_the_results": {"notes": ["The free electrons' plasma energy is 4.17 eV (3.8 along a, 4.3 along b and 4.4 along c). The plasmon is given for light polarised along c, where the crystal conducts best. With the transitions between bands, the lowest plasmon lies at 7.58 eV, where that polarisation's ε₁ rises through zero and ε₂, with the free electrons' part, is 1.6. By axis, the lowest plasmons are: none under 8 eV (a zero at 2.75 eV is too damped) along a, 7.49 eV along b and 7.58 eV along c.", "Up to 8 eV, the mean ε₂ of the transitions between bands has a local peak of 4.4 at 4.5 eV. For light polarised along c, the ε₂ of the transitions between bands is already over 1 at 0.3 eV, the lowest energy that is looked at, so no onset is given. A clear window, in which it stays under 1 just above the plasmon, is looked for only where the plasmon lies under 5 eV.", "At 633 nm, by axis, ε is −4.1 + 7.2i along a, −14 + 11i along b and −13 + 11i along c. Depending on the polarisation, it reflects 52% along a, 75% along b and 73% along c, a contrast of 22 points by the unrounded values.", "Between 0.5 and 5 eV, a small sphere of it in water absorbs with its most prominent peak at 3.08 eV, where its cross-section for each volume is 102 μm² per μm³ and ε is −3.4 + 2.4i for the polarisation that absorbs most. The sphere's plasmon needs ε₁ near −3.5 and a small ε₂.", "From 2.76 eV to 6.11 eV, ε₁ is negative for one polarisation and positive for another, and that is the widest of several such stretches. But to count as hyperbolic it has to be larger in size than ε₂ in both, and no such range is 0.05 eV wide. Within that stretch it comes nearest at 5.88 eV, where ε is 2.1 + 5.0i along a, −1.8 + 2.6i along b and −1.8 + 2.6i along c."]}, "run_times": {"this_property": ["r²SCAN single point with independent-particle optics (12 atoms, 192 k-points, 48-point k-mesh for the optics, 189 bands, k·p interpolation between the k-points): 2.6 min on 4 vCPUs (AMD EPYC)."]}}